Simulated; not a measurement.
{"formula": "Zr2FeSi2", "space_group": "Immm", "property": "Bader charges", "method": {"name": "r²SCAN, with Bader's analysis of the density", "program": "our DFT code", "known_error": "In our tests on over 100 crystals, our DFT code's and VASP's mean charges of an element differed by 0.01 e in the median, and by about 0.3 e at most, in perchlorates, where our DFT code's match a calculation with all the electrons."}, "notes": ["A Bader charge is not an oxidation state: in a salt it's usually smaller, and in an alloy it also counts how the atoms share the space.", "Our own script averages the atoms' charges, and gives any maximum of the density on a bond between two like atoms of a non-metal or metalloid to those atoms.", "Electrons between the atoms, as in an electride, count as an atom's unless the density has a maximum there.", "The remaining notes are on the crystal's structure and ground state.", "r²SCAN puts the magnetic metals Cr, Fe and Co too low in energy beside many of their compounds, so one that has been made can seem unstable, most of all where that element is among its competing phases.", "r²SCAN can give a metal moments that are too large, or that the real one lacks, and can choose the wrong order."], "caution": "The crystal's structure or ground state is in some doubt; see the notes after the results.", "values": {"mean_charges_e": {"Zr": 1.42, "Fe": -0.44, "Si": -1.2}, "mean_basin_volumes_Å3": {"Zr": 14.7, "Fe": 15.1, "Si": 18.5}}, "structure": {"cell": {"a": 3.787, "b": 5.274, "c": 8.156}, "sites": [["Zr", "4i", 0, 0, 0.294], ["Fe", "2b", 0, 0.5, 0.5], ["Si", "4g", 0, 0.2676, 0]], "relaxed_in": "r²SCAN", "starting_structure": "a calculated one from the Alexandria database"}, "ground_state": {"method": "r²SCAN", "program": "our DFT code", "energy_above_hull_meV_per_atom": 29, "magnetic_order": "antiferromagnetic"}, "notes_on_the_results": {"notes": ["The remaining notes are on the crystal's structure and ground state.", "Another structure of this formula, one built by analogy with a form of Zr₂CoSi₂, in space group C2/m, lies 16 meV per atom below the crystal."]}, "run_times": {"this_property": ["Our DFT code, r²SCAN single point with Bader charges (10 atoms, 588 k-points, spin-polarised): 24 s on 16 vCPUs (AMD EPYC)."]}}